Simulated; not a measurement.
{"formula": "BaSrMgSbAs", "space_group": "Cmc2_1", "property": "Bader charges", "method": {"name": "r²SCAN+rVV10, with Bader's analysis of the density", "program": "our DFT code", "known_error": "In our tests on over 100 crystals, our DFT code's and VASP's mean charges of an element differed by 0.01 e in the median, and by about 0.3 e at most, in perchlorates, where our DFT code's match a calculation with all the electrons."}, "notes": ["A Bader charge is not an oxidation state: in a salt it's usually smaller, and in an alloy it also counts how the atoms share the space.", "Our own script averages the atoms' charges, and gives any maximum of the density on a bond between two like atoms of a non-metal or metalloid to those atoms.", "The values leave out spin–orbit coupling.", "The remaining notes are on the crystal's structure and ground state.", "The gap in r²SCAN+rVV10 is typically 20 to 30% too narrow, by our tests.", "With spin–orbit coupling a gap in r²SCAN+rVV10 is usually too narrow, so it needn't be nearer the real one than the gap without."], "values": {"mean_charges_e": {"Ba": 1.25, "Sr": 1.43, "Mg": 1.52, "Sb": -2.13, "As": -2.06}, "mean_basin_volumes_Å3": {"Ba": 29.2, "Sr": 22.6, "Mg": 8.0, "Sb": 60.7, "As": 45.4}}, "structure": {"cell": {"a": 4.671, "b": 17.313, "c": 8.211}, "sites": [["Ba", "4a", 0, 0.039, 0], ["Sr", "4a", 0, 0.196, 0.322], ["Mg", "4a", 0, 0.4071, 0.1365], ["Sb", "4a", 0, 0.1774, 0.7143], ["As", "4a", 0, 0.4429, 0.8014]], "relaxed_in": "r²SCAN+rVV10", "starting_structure": "a calculated one from the Open Quantum Materials Database"}, "ground_state": {"method": "r²SCAN+rVV10", "program": "our DFT code", "energy_above_hull_meV_per_atom": 80, "magnetic_order": "none"}, "run_times": {"this_property": ["Our DFT code, r²SCAN+rVV10 single point with Bader charges (10 atoms, 144 k-points): 84 s on 4 vCPUs (Intel Xeon)."]}}